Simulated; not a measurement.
{"formula": "Ag5Mg3F12", "space_group": "P-62m", "property": "magnetic moments under pressure", "method": {"name": "r²SCAN, from cells of slightly less and more volume with the shape and atoms relaxed, at 0 K", "program": "dft", "known_error": "In our tests of r²SCAN on three strongly magnetic metals, the net moment's fall with pressure was within 12% of the measured one in two of them, but three times too small in YFe₂, and in 29 crystals whose d ln m/d ln V was 1 or more, another meta-GGA found no magnetic order in half, and typically differed by a factor of two in the rest."}, "notes": ["The remaining notes are on the crystal's structure and ground state.", "Without a U, r²SCAN can turn an insulating oxide or halide with moments into a metal.", "r²SCAN can give a metal moments that are too large, or that the real one lacks, and can choose the wrong order."], "caution": "The crystal's structure or ground state is in some doubt; see the notes after the results.", "structure": {"cell": {"a": 9.786, "c": 3.083}, "sites": [["Ag", "2c", "1/3", "2/3", 0], ["Ag", "3f", 0.2782, 0, 0], ["Mg", "3g", 0.6592, 0, 0.5], ["F", "3f", 0.5319, 0, 0], ["F", "3f", 0.7946, 0, 0], ["F", "6k", 0.213, 0.4459, 0.5]], "relaxed_in": "r²SCAN", "starting_structure": "a calculated one from the Alexandria database"}, "values": {"log_moment_slope_with_log_volume": 1.3, "hydrostatic_bulk_modulus_GPa": 77.9}, "ground_state": {"method": "r²SCAN", "program": "dft", "energy_above_hull_meV_per_atom": 33, "magnetic_order": "ferromagnetic", "kind_of_order_is_decided_in_this_method": false}, "notes_on_the_results": {"notes": ["With 2% less and more volume (steps of 0.02 in ln V), and the shape and atoms relaxed, in the same magnetic order, the pressure changes by +1.65 and −1.46 GPa, which is a bulk modulus of 77.9 GPa. Each 1% of volume changes a by 0.36% and c by 0.27%.", "The integral of the spin density's size, which is 0.05 μB per atom, changes by −2.47% when squeezed and by +2.73% when stretched, so d ln m/d ln V is 1.30. The net moment changes by −0.025 and +0.026 μB per formula unit.", "The remaining notes are on the crystal's structure and ground state.", "The magnetic order is undecided, since the lowest states are too close to rank with confidence."]}, "run_times": {"this_property": ["r²SCAN relaxation in a fixed cell, 5 runs (20 atoms, 400 k-points, spin-polarised): from 43 s (3 steps) to 72 s (5 steps) on 16 vCPUs (AMD EPYC), summing to 5.1 min."]}}